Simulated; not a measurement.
{"material": "A stack of MoS₂, WS₂ and WS₂, from the bottom, stacked as AbA CaC AbA", "series": ["A stack of MoS₂, WS₂ and WS₂, from the bottom: the stacking changes"], "method": "Plane-wave PAW DFT in VASP, with static nuclei and a dipole correction, for a free-standing stack. It's relaxed in r²SCAN+rVV10 at 380 eV and 12×12 k-points, and again in each of rev-vdW-DF2, optB86b-vdW and LDA, on that method's own lattice. The layers are strained to one lattice, at which their tensions cancel, so there is no moiré. HSE06-D3(BJ) gives single points on the r²SCAN+rVV10 structures, at 350 eV and 9×9 k-points. Levels are generalised Kohn–Sham ones, on the mesh and the lines of symmetry, or for HSE06 on its mesh and at the main method's edges and valleys. Spin–orbit coupling is left out unless it's named, and starts with spin were tried in r²SCAN+rVV10. Each layer's type of structure is assumed, and it may never have been made in that form. The stacking is chosen, and keeps its threefold symmetry. It needn't be the lowest. The FFT grids are set by hand, so that compared runs share them, and VASP warns wherever one is under its accurate size.", "definitions": "A stacking's letters are its planes' sites from the bottom, with capitals for the anions and a space between layers. Two layers are parallel if the sites run the same way from the first plane of each to its second. The binding energy is against the layers alone on the same lattice, per area of one interface, and a spacing is between the facing planes of atoms. The potential's step is the electrostatic potential in the vacuum above less that below, and so is positive where the dipole points up. An electron's vacuum level is that much higher below than above. The polarisation is the dipole per area, which is ε₀ times the step. The moved electrons are those that cross the middle of a gap as the layers are put together.", "known_errors": ["Against measurements, r²SCAN+rVV10's mean absolute error, as a share of their mean, is 16% for the steps of BN's and four dichalcogenides' parallel stacks of 2 to 6 layers (chiefly Wang et al., arXiv:2108.07659, and Cao et al., arXiv:2407.20303; 14 values, mostly too low; 18% in changes between like cases, with 13 of 16 the right way; mark met); 0.3% for hexagonal layers' lattice constants, against their bulk crystals' (11 values, mostly too high; 2.2% in changes between like cases, with 53 of 53 the right way; mark met); 1.6% for the distances between layers' middles, against their bulk crystals' (13 values, mostly too high; 3.4% in changes between like cases, with 67 of 67 the right way; mark met). The marks are our own, and were set beforehand.", "r²SCAN+rVV10's steps are 10% off measured ones in bilayers and 20% in thicker stacks, for BN and dichalcogenides. It puts MoS₂'s above those of WS₂, MoSe₂ and WSe₂, where the one study of all four puts it lowest.", "The LDA has no long-range dispersion. Its binding energies in an early sample of bilayers differ from r²SCAN+rVV10's by 34% (144 cases, mostly below, and 50% at worst).", "Band edges and gaps weren't checked against measurements. These methods' gaps, HSE06's included, are usually under a free layer's quasiparticle gap."], "layers": [{"layer": "MoS₂", "structure": "trigonal prismatic (H)", "r²SCAN+rVV10": {"own_lattice_constant_A": 3.171, "strain_percent": 0.05, "size_of_its_own_step_V": 0.0}}, {"layer": "WS₂", "structure": "trigonal prismatic (H)", "r²SCAN+rVV10": {"own_lattice_constant_A": 3.173, "strain_percent": -0.02, "size_of_its_own_step_V": 0.0}}], "each_layer_against_the_one_below": ["parallel", "parallel"], "lattice_constant_A": {"r²SCAN+rVV10": 3.173, "rev-vdW-DF2": 3.168, "optB86b-vdW": 3.166, "LDA": 3.127}, "binding_energy_meV_per_A2": {"r²SCAN+rVV10": 21.97, "LDA": 12.25}, "spacings_from_the_bottom_A": {"r²SCAN+rVV10": [3.114, 3.132], "rev-vdW-DF2": [3.032, 3.05], "optB86b-vdW": [3.051, 3.071], "LDA": [2.912, 2.941]}, "potential's_step_mV": {"r²SCAN+rVV10": 32.9, "rev-vdW-DF2": 37.5, "optB86b-vdW": 36.8, "LDA": 45.0, "HSE06-D3(BJ)": 25.6}, "methods_agree_on_its_sign": "yes", "polarisation_pC_per_m": {"r²SCAN+rVV10": 0.291, "rev-vdW-DF2": 0.332, "optB86b-vdW": 0.326, "LDA": 0.398, "HSE06-D3(BJ)": 0.227}, "electrons_moved_up_across_each_gap_1e12_per_cm2": {"r²SCAN+rVV10": [-2.73, 1.72]}, "gap_eV": {"r²SCAN+rVV10": 1.091, "rev-vdW-DF2": 1.084, "rev-vdW-DF2 with spin–orbit coupling": 1.049, "optB86b-vdW": 1.108, "LDA": 1.048, "HSE06": 1.459}, "valence_and_conduction_edges_against_the_vacuum_above_eV": {"r²SCAN+rVV10": [-5.453, -4.362], "rev-vdW-DF2": [-5.483, -4.399], "rev-vdW-DF2 with spin–orbit coupling": [-5.477, -4.427], "optB86b-vdW": [-5.453, -4.345], "LDA": [-5.412, -4.364], "HSE06": [-5.661, -4.202]}, "their_places": {"r²SCAN+rVV10": ["Γ, with 15%, 58% and 28% on the layers from the bottom", "K, with 100%, 0% and 0% on the layers from the bottom"], "rev-vdW-DF2 with spin–orbit coupling": ["Γ, with 16%, 58% and 26% on the layers from the bottom", "0.53 of the way from Γ to K, with 40%, 46% and 14% on the layers from the bottom"], "HSE06": ["Γ, with 13%, 58% and 28% on the layers from the bottom", "K, with 100%, 0% and 0% on the layers from the bottom"]}, "r²SCAN+rVV10_structure": {"cell_A": [[2.7476, -1.5863, 0.0], [2.7476, 1.5863, 0.0], [0.0, 0.0, 30.0]], "fractional_positions": {"S": "0.0000 0.0000 0.2397; 0.0000 0.0000 0.3436; 0.6667 0.6667 0.4474; 0.6667 0.6667 0.5517; 0.0000 0.0000 0.6562; 0.0000 0.0000 0.7605", "Mo": "0.3333 0.3333 0.2917", "W": "0.0000 0.0000 0.4996; 0.3333 0.3333 0.7083"}}, "run_times": ["r²SCAN+rVV10 relaxation in VASP, 8 runs (3 atoms): 62 to 117 s each on 8 vCPUs (AMD EPYC, Intel Xeon).", "r²SCAN+rVV10 relaxation in VASP, 5 runs (3 to 9 atoms): 91 to 347 s each on 16 vCPUs (AMD EPYC).", "r²SCAN+rVV10 single point and bands in VASP (9 atoms): 474 s on 16 vCPUs (AMD EPYC).", "rev-vdW-DF2 relaxation in VASP, 11 runs (3 to 9 atoms): 29 to 248 s each on 8 vCPUs (AMD EPYC, Intel Xeon).", "rev-vdW-DF2 single point and bands in VASP (9 atoms): 273 s on 16 vCPUs (AMD EPYC).", "rev-vdW-DF2 single point and bands with spin–orbit coupling in VASP (9 atoms): 771 s on 32 vCPUs (Intel Xeon).", "optB86b-vdW relaxation in VASP, 11 runs (3 to 9 atoms): 37 to 313 s each on 8 vCPUs (AMD EPYC, Intel Xeon).", "optB86b-vdW single point and bands in VASP (9 atoms): 192 s on 16 vCPUs (AMD EPYC).", "LDA relaxation in VASP, 11 runs (3 to 9 atoms): 23 to 223 s each on 8 vCPUs (AMD EPYC, Intel Xeon).", "LDA single point and bands in VASP (9 atoms): 217 s on 16 vCPUs (AMD EPYC).", "r²SCAN+rVV10 single points with spin in VASP (9 atoms): 456 s on 16 vCPUs (Intel Xeon).", "r²SCAN+rVV10 single points of the layers, together and alone, in VASP (9 atoms): 266 s on 16 vCPUs (AMD EPYC).", "HSE06-D3(BJ) single point in VASP (9 atoms): 2,712 s on 32 vCPUs (Intel Xeon)."]}